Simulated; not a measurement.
{"property": "segregation of a dopant, solute or vacancy to a planar fault", "host": "Re", "host_structure": "hcp", "fault": "I2 stacking fault on (0 0 0 1)", "guest": "Zr on a site of Re", "series": ["Guests on sites of Re at the I2 stacking fault on (0 0 0 1) in hcp Re"], "definition": "A segregation energy is that of the cell with the guest at a site, less that with it at the reference, 12.3 Å from the fault's middle. A negative one means that the fault binds the guest.", "method": "r²SCAN, with plane waves and PAW, in a fixed periodic cell of 144 sites, in which the faults lie 27 Å apart and the guest 9.6 Å from its images. The learned potential PET-MAD, which knows no charge, relaxed 15 starts, with the guest or its neighbours pushed off each site. r²SCAN relaxed every atom, from each ideal site, keeping each start's symmetry. The plane waves faded out smoothly about a cutoff of 420 eV, with Gaussian smearing of 0.2 eV, and energies are taken to zero width. It was relaxed on 4×4×1 k-points, and its energy is on 7×7×2. The DFT code's search for lower electronic states ran on each final structure, on the coarser mesh, and included magnetic ones. PBEsol and RPBE repeated the main sites as single points on r²SCAN's structures, at 330 and 330 eV. The structures were scaled by 0.997 for PBEsol and 1.009 for RPBE, which brings the pure host to that functional's own volume. There is no spin–orbit coupling, and no vibration or temperature. Neighbours are listed out to 3.34 Å, or to 1.22 times the nearest one's distance if that is more.", "known_errors": "No segregation energy has been checked directly. The changes that they imply in an intrinsic fault's energy missed their check against four measured alloys of Cu and Ag, with 5 to 10% of solute: all fell, as measured, but the median error was 75% (8 mJ/m²), and the three of Cu fell too far. Wider or longer cells, or denser k-meshes, moved the energies of ten substitutional solutes in nonmagnetic elemental metals by 0.005 eV (5%) on average, and at most by 0.02. Larger cells weren't tried in compounds. A search with three times the starts and no symmetry changed one of 13 cases drawn at random, none of them an interstitial, by over 0.01 eV. That was Ni in TiN, by 0.06, which can leave its site in several directions. A metal's expansion is an estimate, corrected by the finer mesh's stress and a guessed stiffness, and can differ by 0.05 Å from its relaxed structure's.", "segregation_energy_on_the_site_nearest_the_fault's_middle_eV": {"r2SCAN": -0.758, "PBEsol": -0.655, "RPBE": -0.663}, "agreement": "The methods agree on the sign. They span 0.103, or 15% of their mean size.", "sites": [{"height_ang": -1.11, "segregation_energy_eV": {"r2SCAN": -0.758, "PBEsol": -0.655, "RPBE": -0.663}, "r2SCAN": {"without_the_guest": {"stacking": "cubic", "neighbours_ang": "3 Re at 2.731, 9 Re at 2.759", "bader_charge_e": -0.03}, "neighbours_ang": "3 Re at 2.838, 6 Re at 2.869, 3 Re at 2.910", "move_off_the_site_ang": 0.08, "bader_charge_e": 1.55, "segregation_on_the_coarser_mesh_eV": -0.72}}, {"height_ang": -3.36, "segregation_energy_eV": {"r2SCAN": -0.361, "PBEsol": -0.313, "RPBE": -0.314}, "r2SCAN": {"without_the_guest": {"stacking": "hexagonal", "neighbours_ang": "3 Re at 2.728, 9 Re at 2.759", "bader_charge_e": 0.03}, "neighbours_ang": "6 Re at 2.836, 3 Re at 2.847, 1 Re at 2.901, 2 Re at 2.906", "move_off_the_site_ang": 0.09, "bader_charge_e": 1.54, "segregation_on_the_coarser_mesh_eV": -0.359}}, {"height_ang": -5.58, "segregation_energy_eV": {"r2SCAN": 0.025}, "r2SCAN": {"without_the_guest": {"stacking": "hexagonal", "neighbours_ang": "3 Re at 2.728, 3 Re at 2.749, 6 Re at 2.759", "bader_charge_e": 0.0}, "neighbours_ang": "1 Re at 2.829, 8 Re at 2.836, 1 Re at 2.867, 2 Re at 2.876", "move_off_the_site_ang": 0.05, "bader_charge_e": 1.51, "segregation_on_the_coarser_mesh_eV": 0.051}}, {"height_ang": -10.04, "segregation_energy_eV": {"r2SCAN": 0.014}, "r2SCAN": {"without_the_guest": {"stacking": "hexagonal", "neighbours_ang": "3 Re at 2.735, 3 Re at 2.747, 6 Re at 2.759", "bader_charge_e": 0.0}, "neighbours_ang": "2 Re at 2.828, 2 Re at 2.834, 2 Re at 2.840, 1 Re at 2.849, 3 Re at 2.860, 2 Re at 2.870", "move_off_the_site_ang": 0.02, "bader_charge_e": 1.51, "segregation_on_the_coarser_mesh_eV": 0.017}}, {"height_ang": -12.28, "role": "the reference", "stands_at_eV": 0.0, "r2SCAN": {"without_the_guest": {"stacking": "hexagonal", "neighbours_ang": "3 Re at 2.735, 3 Re at 2.747, 6 Re at 2.759", "bader_charge_e": 0.0}, "neighbours_ang": "2 Re at 2.825, 2 Re at 2.834, 2 Re at 2.841, 1 Re at 2.851, 3 Re at 2.861, 2 Re at 2.870", "move_off_the_site_ang": 0.02, "bader_charge_e": 1.51}}], "change_in_the_fault's_energy_for_each_percent_of_those_sites_mJ_per_m2": {"about": "It's an estimate for dilute guests spread at random, with no segregation. One part sums the energies on the 6 atomic planes of Re nearest the fault, and is uncertain by about 2.0, from the reference alone. The other is from the clean fault's energies in the DFT code under biaxial strains of ±2%, as each per cent changes the lattice by +0.156%, taken as alike along all axes.", "r2SCAN": -53.7, "its_parts": {"from_the_sites": -53.2, "from_the_lattice": -0.5}}, "relaxation_volume_at_the_reference_from_the_cell's_pressure_r2SCAN_ang3": 6.9, "clean_fault_r2SCAN": {"energy_mJ_per_m2": 201, "expansion_along_the_normal_ang": 0.01, "volume_for_each_site_ang3": 14.71}, "perfect_crystal_r2SCAN": {"space_group": "P6_3/mmc (194)", "unstrained_cell_to_which_the_indices_refer": {"a_ang": 2.759, "b_ang": 2.759, "c_ang": 4.461, "alpha": 90.0, "beta": 90.0, "gamma": 120.0}, "bulk_modulus_at_fixed_shape_and_sites_GPa": 387}, "structures_r2SCAN": {"about": "The atoms are those nearest the guest, in Å from it, with z along the fault's normal.", "cell_ang": [[8.276, -4.778, 0.0], [0.0, 9.557, 0.0], [-1.379, -0.796, 26.776]], "at_a_height_of_-1.11_ang": ["Zr 0.000 0.000 0.000", "Re 0.002 -1.681 2.286", "Re -1.455 0.842 2.286", "Re 1.459 0.842 2.286", "Re 1.420 -2.489 -0.092", "Re -1.445 2.474 -0.092", "Re 1.447 2.477 -0.094", "Re 2.868 0.015 -0.094", "Re -1.422 -2.491 -0.093", "Re -2.869 0.014 -0.093", "Re -1.405 -0.811 -2.415", "Re 0.002 1.625 -2.415", "Re 1.408 -0.811 -2.415", "Re -2.678 -1.546 2.091", "Re 2.684 -1.547 2.093", "Re 0.002 3.098 2.093", "Re 0.002 -3.137 -2.308", "Re -2.716 1.570 -2.308", "Re 2.719 1.570 -2.311", "Re -0.001 0.000 -4.561", "Re -0.001 1.589 4.425", "Re 1.376 -0.795 4.425", "Re -1.379 -0.796 4.425", "Re 0.000 4.772 -0.073", "Re 4.133 -2.386 -0.073", "Re -4.133 -2.386 -0.072", "Re 1.373 -4.036 2.164", "Re -2.809 3.207 2.164", "Re -1.372 -4.038 2.164", "Re -4.183 0.831 2.164"], "at_the_reference": ["Zr 0.000 0.000 0.000", "Re 1.419 2.443 -0.010", "Re 2.825 0.007 -0.010", "Re 1.390 -2.469 -0.011", "Re -1.444 2.439 -0.011", "Re -1.415 -2.463 -0.011", "Re -2.841 0.006 -0.011", "Re 1.397 0.806 2.350", "Re 1.395 0.806 -2.361", "Re -0.024 -1.642 2.344", "Re -1.435 0.800 2.344", "Re -0.024 -1.639 -2.356", "Re -1.432 0.799 -2.356", "Re 2.699 -1.581 2.179", "Re -0.020 3.128 2.179", "Re 2.701 -1.581 -2.199", "Re -0.019 3.130 -2.199", "Re -2.748 -1.586 2.190", "Re -2.746 -1.586 -2.207", "Re -0.018 -0.010 4.484", "Re -0.015 -0.009 -4.507", "Re 4.130 2.385 -0.008", "Re -0.016 4.769 -0.008", "Re 4.122 -2.399 -0.008", "Re 2.770 3.183 -2.259", "Re 4.142 0.807 -2.259", "Re 1.351 -4.022 2.244", "Re -2.808 3.181 2.244", "Re 1.351 -4.021 -2.260", "Re -2.807 3.180 -2.260"]}, "run_times": ["r²SCAN relaxation of the perfect crystal, in the DFT code (2 atoms): 23 s on 8 vCPUs (AMD EPYC).", "r²SCAN relaxation of a fault, with single points of it and of the perfect crystal, in the DFT code (12 atoms): 305 s on 16 vCPUs (AMD EPYC).", "a search of a guest's sites and forms on the learned potential PET-MAD (144 atoms): 80 s on 16 vCPUs (AMD EPYC).", "r²SCAN runs of the wide cell without a guest, in the DFT code, 2 runs (144 atoms): 372 to 672 s each on 16 vCPUs (AMD EPYC, Intel Xeon).", "r²SCAN relaxation and single point of a guest at one site, in the DFT code, 5 runs (144 atoms): 3,628 to 5,683 s each on 16 vCPUs (AMD EPYC, AMD EPYC 9755, Intel Xeon).", "PBEsol search for the perfect crystal's volume, in the DFT code (2 atoms): 11 s on 8 vCPUs (AMD EPYC).", "PBEsol single points on r²SCAN's structures, in the DFT code, 3 runs (144 atoms): 696 to 1,584 s each on 16 vCPUs (AMD EPYC, Intel Xeon, Intel Xeon 6975P-C).", "RPBE search for the perfect crystal's volume, in the DFT code (2 atoms): 14 s on 8 vCPUs (AMD EPYC).", "RPBE single points on r²SCAN's structures, in the DFT code, 3 runs (144 atoms): 864 to 1,632 s each on 16 vCPUs (AMD EPYC, Intel Xeon, Intel Xeon 6975P-C)."]}